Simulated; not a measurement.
{"formula": "GeAsP", "space_group": "P2_1", "property": "relaxed structure and formation energy", "method": {"name": "r²SCAN+rVV10", "program": "dft", "known_error": "On layered crystals in our tests, it missed measured formation enthalpies by 0.08 eV per atom and volumes by 1.9% on average. Its competing phases and elements may have used one too. Put on one zero, their energies agreed within 0.13 meV per atom in nine of ten, but about one magnetic run in fifty ended in another state."}, "notes": ["A learned potential took the relaxation's first steps, and DFT finished it. No distortion of lower symmetry was looked for, except any that an order of spins or orbitals brings, so the crystal may be unstable against one.", "The hull is built from a list of measured and predicted phases of these elements, in the same method. Most of those were relaxed by a learned potential and then loosely by DFT, which in a few left the potential's cell as it was.", "Our list of phases has no other structure of this formula, so none was compared."], "caution": "Some of these results are doubtful; see the notes after them.", "values": {"formation_energy_eV_per_atom": -0.014, "energy_above_hull_meV_per_atom": 23, "cohesive_energy_eV_per_atom": 3.57, "band_gap_eV": 1.07, "gap_is_direct": false, "least_direct_gap_eV": 1.53, "density_g_per_cm3": 4.4, "volume_Å3_per_atom": 22.47, "magnetic_order": "none", "dimensions_of_bonding": 2, "is_polar": true, "nearest_neighbours_Å": {"As–P": 2.33, "Ge–P": 2.34}, "neighbours": {"Ge": "2 P at 2.34 Å and 2 As at 2.46 Å [GeP₂As₂ tetrahedron, angles 106 to 112°]", "As": "1 P at 2.33 Å and 2 Ge at 2.46 Å", "P": "1 As at 2.33 Å and 2 Ge at 2.34 Å"}, "shortest_distances_of_other_pairs_Å": {"Ge–Ge": 3.57}, "lowest_mixture_of_other_formulas": [{"formula": "GeAs", "space_group": "C2/m", "share_of_atoms": 0.667, "formation_energy_eV_per_atom": -0.056, "structure_is_from": "the Materials Project"}, {"formula": "P", "share_of_atoms": 0.333}], "energy_above_that_mixture_meV_per_atom": 23}, "structure": {"cell": {"a": 5.103, "b": 5.104, "c": 5.177, "beta": 89.97}, "sites": [["Ge", "2a", 0.2452, 0, 0.0001], ["As", "2a", 0.4068, 0.6559, 0.2918], ["P", "2a", 0.0837, 0.3329, 0.2686]], "relaxed_in": "r²SCAN+rVV10", "before_relaxation": {"source": "a calculated one from the Alexandria database", "space_group": "P2_1", "cell": {"a": 5.147, "b": 5.148, "c": 5.477, "beta": 90}, "sites": [["Ge", "2a", 0.2451, 0, 0.0002], ["As", "2a", 0.4063, 0.6553, 0.2835], ["P", "2a", 0.083, 0.3323, 0.2584]]}}, "notes_on_the_results": {"notes": ["The strongest bonds, judged by their lengths, form layers, and the shortest contact between those is As–As at 3.47 Å.", "The formation energy is relative to diamond Ge, grey As and black P (measured enthalpies usually start from red P or else from white P, which lies higher).", "No moments survive from a start with parallel spins.", "The band gap is indirect, from a point near k = (0.29, 0, 0.02) to a point near k = (0.26, 0.26, 0). The least direct gap lies at a point near k = (0.2, 0.2, 0). Here k is in the reciprocal axes of the conventional cell.", "At its size, the gap in r²SCAN+rVV10 is typically 20 to 40% too narrow, by our tests, and can be under half the real one."]}, "run_times": {"relaxation_and_ground_state": ["The learned potential PET-MAD, first guess at the structure, which DFT may not use (6 atoms): 9 s on 4 vCPUs (Intel Xeon).", "r²SCAN+rVV10 single point (6 atoms, 72 k-points, spin-polarised): 10 s on 4 vCPUs (AMD EPYC).", "r²SCAN+rVV10 relaxation, 2 runs (6 atoms): 19 s (72 k-points, 9 steps) and 20 s (90 k-points, 7 steps) on 4 vCPUs (AMD EPYC).", "r²SCAN+rVV10 relaxation (6 atoms, 250 k-points, 6 steps): 15 s on 16 vCPUs (AMD EPYC).", "r²SCAN+rVV10 single point with band energies, 3 runs (6 atoms, 90 k-points): from 13 s (bands at 54 k-points) to 20 s (bands at 135 k-points) on 4 vCPUs (AMD EPYC), summing to 50 s.", "Together these used 11 vCPU-minutes."]}}